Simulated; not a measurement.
{"formula": "Sc4AsP2", "space_group": "Cmcm", "property": "orbital make-up of the electronic states", "method": {"name": "r²SCAN, with Löwdin's projections of the states", "program": "our DFT code", "known_error": "In our tests on 61 crystals, our DFT code and VASP agreed within 0.05 eV on a centre and 1 point on a share nine times in ten, but another choice of orbitals often changes a share by 10 to 60% of itself, and typically moves a centre by 0.1 eV, or by 0.3 for an early metal's d and 0.7 for a metal's p."}, "notes": ["Our DFT code projects the states on free atoms' orbitals, made orthogonal by Löwdin's method, and our own script averages over energy, so counts and shares are approximate.", "A shell's centre is the mean energy of the middle 80% of its filled states, over all its element's atoms, and its marks are the means around their 10% and 90% points. Its count includes its share of the bonds, so a formally empty shell has one too.", "Energies are from the Fermi level, and states are counted down to −17 eV. A shell may have gaps between its marks, so its centre is a mean and needn't be a level. Weight in a distant band can pull a mark far out, and the centre too.", "Densities of states are of both spins, and are converged to about 5%, except beside narrow peaks and in dips. Those at the Fermi level are averaged over about 0.1 eV, so beside a steep edge they take in its tail.", "The rest of the states lies in shells that aren't named, such as most elements' outer s, or in no orbital, as between the atoms. Most metals' empty p shells aren't projected on, so their neighbours' counts and shares take in part of that weight.", "The d shell of Sc is wide enough to take in part of the neighbours' states, so its weight in the filled states and at the Fermi level can be too high."], "caution": "The crystal's structure or ground state is in some doubt; see the notes after the results.", "values": {"filled_shells": {"Sc 3d": {"electrons_per_atom": 1.9, "centre_eV": -2.4, "lower_mark_eV": null, "upper_mark_eV": -0.3}, "As 4s": {"electrons_per_atom": 1.6, "centre_eV": -11.28, "lower_mark_eV": -11.8, "upper_mark_eV": -10.4}, "As 4p": {"electrons_per_atom": 4.1, "centre_eV": -3.23, "lower_mark_eV": -4.7, "upper_mark_eV": -2.2}, "P 3p": {"electrons_per_atom": 4.1, "centre_eV": -3.43, "lower_mark_eV": -4.8, "upper_mark_eV": -2.3}}, "states_at_the_fermi_level_per_eV_per_atom": 0.47, "mean_states_per_eV_per_atom_in_ranges_from_the_fermi_level": {"−1.5 to 0 eV": 0.29, "−0.3 to 0 eV": 0.49, "0 to 0.3 eV": 0.48, "0 to 1.5 eV": 0.69}, "shares_at_the_fermi_level_percent": {"Sc 3d": 86, "P 3p": 3, "As 4p": 1, "the rest": 10}, "states_at_the_fermi_level_per_eV_per_atom_of_its_element": {"Sc 3d": 0.71, "As 4s": 0.003, "As 4p": 0.043, "P 3p": 0.043}}, "structure": {"cell": {"a": 3.754, "b": 12.257, "c": 12.266}, "sites": [["Sc", "4a", 0, 0, 0], ["Sc", "4c", 0, 0.4537, 0.25], ["Sc", "8f", 0, 0.2687, 0.6203], ["As", "4c", 0, 0.11, 0.25], ["P", "8f", 0, 0.3658, 0.063]], "relaxed_in": "r²SCAN", "starting_structure": "a calculated one from the Alexandria database"}, "ground_state": {"method": "r²SCAN", "program": "our DFT code", "energy_above_hull_meV_per_atom": 29, "magnetic_order": "antiferromagnetic"}, "notes_on_the_results": {"notes": ["Part of Sc 3d lies far down, among the s bands, which pull its lower mark down to −6.9 eV, so that isn't given as a value.", "Within 1.5 eV of the Fermi level the density of states, per eV and atom and averaged over about 0.1 eV, is highest (1.05) at +1.45 eV. Unaveraged, it is under 0.002, as in a gap or a very light band, from about −1.37 to −1.12 eV.", "The remaining notes are on the crystal's structure and ground state.", "Only some starts reach its moments, and DFT often gives such a metal moments that the real one lacks, so this one's may not be real."]}, "run_times": {"this_property": ["Our DFT code, r²SCAN single point with density of states (28 atoms, 90 k-points, 648-point k-mesh for the density of states, spin-polarised): 10 min on 16 vCPUs (AMD EPYC)."]}}